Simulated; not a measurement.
{"formula": "ZnO", "crystal": "ZnO", "space_group": "P6_3mc", "property": "how much a point defect lowers the lattice thermal conductivity", "of": {"defect": "Fe on Zn's site", "site": "2b (0.3333, 0.6667, -0.0003)", "charge": 1, "unpaired_electrons": 5, "guest's_distance_from_that_site_in_r²SCAN_Å": 0.0, "masses_amu": {"Fe": 55.8, "Zn": 65.4}, "1e20_per_cm3_as_percent_of_the_atoms": 0.12}, "series": ["Defects on Zn's site in ZnO, at a charge of +1, as scatterers of heat", "Fe on Zn's site in ZnO, at each charge, as a scatterer of heat", "Fe on Zn's site in different crystals, at a charge of +1, as a scatterer of heat"], "method": {"programs": "VASP 6.6.1 for the forces, phono3py 4.13 for three-phonon scattering and the Boltzmann equation, FourPhonon 1.3 for four-phonon scattering, and our own scripts for the sum over the three lowest branches, isotope scattering (by Tamura's formula), relaxations, force constants and T-matrix", "steps": ["The defect's spin and starting structure were taken from a separate search of ours in VASP, among several structures.", "It was relaxed in r²SCAN in supercells of 72 and 192 sites, and from r²SCAN's structure in HSE06 and in PBEsol in 72, each at that method's own lattice constants, in a uniform background charge, with its spin held. Since one k-point can distort a defect in the small supercell, r²SCAN relaxed it there with 3 symmetric ones, and the force that one alone then leaves was taken out of the other two methods' relaxations. Its distances and stretching constants are given for the large supercell in r²SCAN, and for the small one in the other two. ", "In each of those, force constants were calculated for the guest and its first neighbours, and for any far-moved or spin-bearing atoms and their neighbours, by moves of ±0.02 Å, with symmetry used for equivalent atoms. In r²SCAN's small supercell that was done for the nearest 18 atoms, out to about the second neighbours, and every method takes the outer ones' part from there. HSE06 and PBEsol take the change from the small supercell to the large one from r²SCAN. Further out, to about 9 Å, the change in the force constants comes from the defect's strain and the pure crystal's third-order constants.", "Each phonon's rate of scattering is the T-matrix's, which holds to all orders for one defect in an endless crystal (after Mingo and others, 2010). It's averaged over the defect's orientations, multiplied by the concentration, and added to the phonon's other rates. A rate that is given for a frequency is a weighted mean over the phonons within about 12% of it, each scaled to it as the fourth power (or within about 20% and as the square, for the pure crystal's). So near a sharp resonance it can be far from the rate at that very frequency. Mass and bonds interfere, so their separate parts don't add up to the whole. A resonance here is a frequency at which one scattering channel's phase shift rises through an odd multiple of π/2, where that channel scatters as strongly as it can. It may be sharp or very broad, and is counted only if the shift goes on by at least 0.1π before it falls back. The shifts are found with the crystal's spectrum smoothed over about 0.2% of its highest frequency, so a resonance that needs a sharper feature of that spectrum, such as a flat band's edge, isn't counted. In 200 tests on coarser grids of frequencies and wavevectors, 96% gave the same result within 3%. In the others the lowest resonance moved by up to 60%, or was found on only one grid.", "The pure crystal was relaxed in each method, at 0 K and with no thermal expansion. HSE06's was relaxed in r²SCAN with the hybrid's change in the forces and stress added, as found in a supercell of 72 atoms.", "Its harmonic force constants come from moving each atom by ±0.02 Å, in r²SCAN in a supercell of 192 atoms. HSE06's and PBEsol's are those, plus the method's own difference from r²SCAN in 72 atoms. Each supercell has one k-point, away from Γ, and a cutoff of 420 eV. The dipoles' long-range part has VASP's Born charges in PBEsol, and the electronic permittivity in r²SCAN from our DFT code. It's multiplied by 1.09 in HSE06 and 0.88 in PBEsol, as fitted to their distant force constants.", "Its third- and fourth-order constants were fitted to the forces in small, randomly shaken supercells, in r²SCAN and in PBEsol. HSE06 has no fit of its own. It takes r²SCAN's, with the third order multiplied by 0.94, the ratio of the two methods' cubic forces in one shaken supercell.", "The conductivity is the lattice's alone, with three-phonon, four-phonon and natural isotope scattering, and is a mean over directions unless one is named. Relaxation times were summed over a mesh of 10,625 wavevectors, except in the three lowest branches, which our own script summed over 6,000 distinct ones that crowd towards Γ. There the three- and four-phonon rates are interpolated, with the three-phonon ones near Γ calculated on meshes two and four times as fine. For longer waves than were calculated, both are taken to fall as the square of the frequency. What the full solution of the Boltzmann equation adds to the relaxation times' result was taken from a mesh of 2,025 wavevectors, and the tunnelling between branches was added."], "known_error": "This method missed our pass mark against measurements at 300 K. For 11 impurities that give few free carriers, r²SCAN's added thermal resistivity is typically off by a factor of 1.6, either way, where the mark was 1.5. The worst three are off by 2.5 to 3, and the conductivity itself typically by 22%. Of 21 pairs of their samples that differ clearly, 15 are in the right order. A twelfth impurity gave no result. No oxide is in that check. It's much worse for dopants that give free carriers. For five in Si, 3C-SiC and GaN, the measured added resistivity is typically four times r²SCAN's, and can be far more, probably because the carriers' own scattering is left out. So these values aren't those of a crystal with that many free carriers. The change in the force constants is cut off beyond the nearest atoms, in every method alike. Against r²SCAN's own forces for a frozen sound wave, on ten dopants, that put the bonds' part of the scattering off by about 10% in the middle of the acoustic band, and by a typical factor of 1.5 (2.7 at worst) at the lowest frequencies tested, either way. Against published calculations of 12 defects, r²SCAN's added resistivity is within 40% for nine. For three shallow dopants it's about two to four times smaller than theirs, which we haven't explained."}, "results": {"r²SCAN": {"mean_conductivity_at_300_K_without_free_carriers_W_per_m_K": {"pure": 45.6, "1e17 per cm³": 45.6, "1e18 per cm³": 45.6, "1e19 per cm³": 45.2, "1e20 per cm³": 42.0, "1e21 per cm³": 27.9}, "defects_per_cm3_that_lower_it_by": {"a tenth": 1.3e+20, "half": "over 1e21"}, "with_1e20_defects_per_cm3": {"fall_at_300_K_percent": 7.9, "added_thermal_resistivity_at_300_K_m_K_per_kW": 1.9, "conductivity_at_300_K_with_part_of_the_scattering_W_per_m_K": {"the change of mass alone": 45.3, "the change of the bonds alone": 42.5}, "other_conductivities_W_per_m_K": {"across c, at 300 K": {"pure": 44.1, "with_defects": 40.7}, "along c, at 300 K": {"pure": 48.6, "with_defects": 44.6}, "at 200 K": {"pure": 77.9, "with_defects": 68.7}, "at 400 K": {"pure": 31.5, "with_defects": 29.7}, "at 600 K": {"pure": 18.9, "with_defects": 18.2}, "with boundaries that limit free paths to 20 nm, at 300 K": {"pure": 11.0, "with_defects": 10.4}, "with boundaries that limit free paths to 100 nm, at 300 K": {"pure": 22.2, "with_defects": 20.5}, "with boundaries that limit free paths to 1000 nm, at 300 K": {"pure": 36.3, "with_defects": 33.3}}, "below_which_half_of_the_heat_is_carried_by_relaxation_times_at_300_K": {"frequency_THz": {"pure": 2.4}, "free_path_nm": {"pure": 98}}, "mean_scattering_rates_of_phonons_at_300_K_per_ns": {"1.5 THz": {"by_the_defects": 0.28, "by_their_mass_alone": 0.02, "by_their_bonds_alone": 0.26, "in_the_pure_crystal": 14}, "2 THz": {"by_the_defects": 0.94, "by_their_mass_alone": 0.072, "by_their_bonds_alone": 0.84, "in_the_pure_crystal": 22}, "3 THz": {"by_the_defects": 9.8, "by_their_mass_alone": 0.99, "by_their_bonds_alone": 8.3, "in_the_pure_crystal": 72}, "4 THz": {"by_the_defects": 17, "by_their_mass_alone": 1.8, "by_their_bonds_alone": 13, "in_the_pure_crystal": 120}}}, "lowest_resonance": "none up to 5.8 THz, below which over 90% of the pure crystal's heat is carried", "the_guest's_neighbours": [{"to": "4 O", "distance_Å": 1.9, "stretching_constant_eV_per_Å2": 10.3}], "Zn's_neighbours_in_the_pure_crystal": [{"to": "3 O", "distance_Å": 1.97, "stretching_constant_eV_per_Å2": 6.0}, {"to": "1 O", "distance_Å": 1.98, "stretching_constant_eV_per_Å2": 5.6}], "principal_stiffnesses_against_moving_that_atom_alone_eV_per_Å2": {"Fe": [19.3, 20.0, 20.0], "Zn in the pure crystal": [10.8, 11.5, 11.5]}}, "HSE06": {"mean_conductivity_at_300_K_without_free_carriers_W_per_m_K": {"pure": 51.5, "1e17 per cm³": 51.5, "1e18 per cm³": 51.5, "1e19 per cm³": 51.1, "1e20 per cm³": 47.6, "1e21 per cm³": 32.3}, "defects_per_cm3_that_lower_it_by": {"a tenth": 1.4e+20, "half": "over 1e21"}, "with_1e20_defects_per_cm3": {"fall_at_300_K_percent": 7.7, "added_thermal_resistivity_at_300_K_m_K_per_kW": 1.6, "conductivity_at_300_K_with_part_of_the_scattering_W_per_m_K": {"the change of mass alone": 51.2, "the change of the bonds alone": 48.1}, "other_conductivities_W_per_m_K": {"across c, at 300 K": {"pure": 50.4, "with_defects": 46.7}, "along c, at 300 K": {"pure": 53.7, "with_defects": 49.4}, "at 200 K": {"pure": 88.8, "with_defects": 78.8}, "at 400 K": {"pure": 35.4, "with_defects": 33.4}, "at 600 K": {"pure": 21.1, "with_defects": 20.3}, "with boundaries that limit free paths to 20 nm, at 300 K": {"pure": 11.0, "with_defects": 10.4}, "with boundaries that limit free paths to 100 nm, at 300 K": {"pure": 22.6, "with_defects": 20.9}, "with boundaries that limit free paths to 1000 nm, at 300 K": {"pure": 39.1, "with_defects": 35.9}}, "below_which_half_of_the_heat_is_carried_by_relaxation_times_at_300_K": {"frequency_THz": {"pure": 2.3}, "free_path_nm": {"pure": 140}}, "mean_scattering_rates_of_phonons_at_300_K_per_ns": {"1.5 THz": {"by_the_defects": 0.24, "by_their_mass_alone": 0.018, "by_their_bonds_alone": 0.22, "in_the_pure_crystal": 11}, "2 THz": {"by_the_defects": 0.8, "by_their_mass_alone": 0.062, "by_their_bonds_alone": 0.73, "in_the_pure_crystal": 18}, "3 THz": {"by_the_defects": 7.0, "by_their_mass_alone": 0.76, "by_their_bonds_alone": 6.1, "in_the_pure_crystal": 66}, "4 THz": {"by_the_defects": 16, "by_their_mass_alone": 1.8, "by_their_bonds_alone": 12, "in_the_pure_crystal": 130}}}, "lowest_resonance": "none up to 5.7 THz, below which over 90% of the pure crystal's heat is carried", "the_guest's_neighbours": [{"to": "4 O", "distance_Å": 1.9, "stretching_constant_eV_per_Å2": 10.1}], "Zn's_neighbours_in_the_pure_crystal": [{"to": "3 O", "distance_Å": 1.98, "stretching_constant_eV_per_Å2": 5.6}, {"to": "1 O", "distance_Å": 1.99, "stretching_constant_eV_per_Å2": 5.2}], "principal_stiffnesses_against_moving_that_atom_alone_eV_per_Å2": {"Fe": [19.5, 20.9, 20.9], "Zn in the pure crystal": [10.6, 11.4, 11.4]}}, "PBEsol": {"mean_conductivity_at_300_K_without_free_carriers_W_per_m_K": {"pure": 44.0, "1e17 per cm³": 44.0, "1e18 per cm³": 43.9, "1e19 per cm³": 43.6, "1e20 per cm³": 40.6, "1e21 per cm³": 27.5}, "defects_per_cm3_that_lower_it_by": {"a tenth": 1.4e+20, "half": "over 1e21"}, "with_1e20_defects_per_cm3": {"fall_at_300_K_percent": 7.6, "added_thermal_resistivity_at_300_K_m_K_per_kW": 1.9, "conductivity_at_300_K_with_part_of_the_scattering_W_per_m_K": {"the change of mass alone": 43.6, "the change of the bonds alone": 41.1}, "other_conductivities_W_per_m_K": {"across c, at 300 K": {"pure": 42.8, "with_defects": 39.6}, "along c, at 300 K": {"pure": 46.3, "with_defects": 42.6}, "at 200 K": {"pure": 75.2, "with_defects": 66.7}, "at 400 K": {"pure": 30.4, "with_defects": 28.7}, "at 600 K": {"pure": 17.9, "with_defects": 17.3}, "with boundaries that limit free paths to 20 nm, at 300 K": {"pure": 10.4, "with_defects": 9.78}, "with boundaries that limit free paths to 100 nm, at 300 K": {"pure": 20.8, "with_defects": 19.2}, "with boundaries that limit free paths to 1000 nm, at 300 K": {"pure": 34.5, "with_defects": 31.7}}, "below_which_half_of_the_heat_is_carried_by_relaxation_times_at_300_K": {"frequency_THz": {"pure": 2.2}, "free_path_nm": {"pure": 110}}, "mean_scattering_rates_of_phonons_at_300_K_per_ns": {"1.5 THz": {"by_the_defects": 0.28, "by_their_mass_alone": 0.022, "by_their_bonds_alone": 0.25, "in_the_pure_crystal": 13}, "2 THz": {"by_the_defects": 1.0, "by_their_mass_alone": 0.079, "by_their_bonds_alone": 0.88, "in_the_pure_crystal": 22}, "3 THz": {"by_the_defects": 11, "by_their_mass_alone": 1.1, "by_their_bonds_alone": 9.0, "in_the_pure_crystal": 77}, "4 THz": {"by_the_defects": 18, "by_their_mass_alone": 2.0, "by_their_bonds_alone": 13, "in_the_pure_crystal": 120}}}, "lowest_resonance": "none up to 5.6 THz, below which over 90% of the pure crystal's heat is carried", "the_guest's_neighbours": [{"to": "4 O", "distance_Å": 1.9, "stretching_constant_eV_per_Å2": 9.3}], "Zn's_neighbours_in_the_pure_crystal": [{"to": "4 O", "distance_Å": 1.97, "stretching_constant_eV_per_Å2": 5.6}], "principal_stiffnesses_against_moving_that_atom_alone_eV_per_Å2": {"Fe": [17.3, 18.1, 18.1], "Zn in the pure crystal": [10.4, 10.9, 10.9]}}}, "agreement": "At 300 K, 1e20 of these defects per cm³ lower the mean conductivity by 7.9% in r²SCAN, 7.7% in HSE06 and 7.6% in PBEsol. So the methods agree closely on the added resistivity, whose largest value is 1.17 times the smallest. Beside that of the Zn that it replaces, the guest's mean stiffness is 75% higher in r²SCAN, 83% higher in HSE06 and 67% higher in PBEsol. In every method the change of the bonds alone scatters more than that of mass. None of them has a resonance in the range that was searched.", "structure": {"host": {"cell_in_Å": {"r²SCAN": {"a": 3.241, "c": 5.22}, "HSE06": {"a": 3.255, "c": 5.244}, "PBEsol": {"a": 3.236, "c": 5.225}}, "sites_in_r²SCAN": [["Zn", "2b", 0.3333, 0.6667, -0.0003], ["O", "2b", 0.3333, 0.6667, 0.3793]], "starting_structure": "a measured one from the Crystallography Open Database"}, "the_guest's_place_in_r²SCAN_as_fractions_of_the_cell": [0.333, 0.667, 0.0], "nearby_atoms_in_r²SCAN_in_Å_from_the_guest_with_x_along_a_and_y_in_the_plane_of_a_and_b": [["Fe", 0.0, 0.0, 0.0], ["O", 0.0, 0.0, 1.9], ["O", 1.56, -0.9, -0.6], ["O", 0.0, 1.8, -0.6], ["O", -1.56, -0.9, -0.6], ["O", 0.0, 0.0, -3.21], ["Zn", 1.64, -0.95, 2.63], ["Zn", 1.63, -0.94, -2.64], ["Zn", 0.0, 1.9, 2.63], ["Zn", 0.0, 1.88, -2.64], ["Zn", -1.64, -0.95, 2.63], ["Zn", -1.63, -0.94, -2.64], ["Zn", -1.64, 2.83, 0.0], ["Zn", 1.62, -2.84, 0.0], ["Zn", 3.27, 0.01, 0.0], ["Zn", 1.65, 2.83, 0.0], ["Zn", -3.27, 0.01, 0.0], ["Zn", -1.62, -2.84, 0.0]]}, "notes": {"on all the methods": ["These values are for this defect alone, spread at random, with no clusters or precipitates. The higher concentrations may be far more than the crystal can dissolve.", "A charged defect comes with free carriers or with other defects that balance its charge, and their own scattering is left out, as is any heat that carriers conduct. For a shallow dopant, the free carriers can scatter more than the dopant does.", "The charge's pull on the ions is included only within the supercell. In 16 tests in r²SCAN, carrying it on to 11 Å by Coulomb's law typically raised the added resistivity by about 10% (from −4 to +21%), so it's probably a little low here, unless other charges screen that pull. The rates at the lowest frequencies typically rose by half, and at most nearly threefold, while some others fell. In 56 more tests it moved the lowest resonance by over 10% in about a tenth, and at most by a factor of two.", "Scattering by the defect's spin, or by its hopping between equivalent distortions, is left out.", "Spin–orbit coupling is left out.", "In r²SCAN, the added resistivity at 1e20 per cm³ changes by 3.3% without the finest mesh of wavevectors, by relaxation times, and by 9.5% if the second neighbours' own force constants come from the strain alone.", "The pure crystal's own force constants and scattering rates were calculated once beforehand, in 715 core-hours, which the runs below leave out.", "VASP prints its BRMIX warning once in a charged cell's first, rough run, since that starts from neutral atoms' density. That one is harmless."]}, "run_times": ["r²SCAN relaxation in VASP, 3 runs (72 to 192 atoms): 2,282 to 7,383 s each on 32 vCPUs (AMD EPYC, Intel Xeon).", "r²SCAN relaxation in VASP (72 atoms): 555 s on 16 vCPUs (AMD EPYC).", "r²SCAN force constants in VASP, 7 runs (72 atoms): 1,397 to 2,306 s each on 16 vCPUs (AMD EPYC, Intel Xeon).", "the change in the force constants, and the supercell's stability, 8 runs: 1 to 2 s each on 4 vCPUs (AMD EPYC).", "r²SCAN force constants in VASP, 3 runs (192 atoms): 7,983 to 18,758 s each on 32 vCPUs (AMD EPYC, Intel Xeon).", "the T-matrix, and the Boltzmann equation in phono3py, 3 runs: 161 to 191 s each on 16 vCPUs (Intel Xeon).", "the scattering's phase shifts, for any resonances, 3 runs: 60 to 70 s each on 16 vCPUs (AMD EPYC, Intel Xeon).", "HSE06 relaxation in VASP (72 atoms): 1,690 s on 32 vCPUs (AMD EPYC).", "HSE06 single point, with the orbitals' phases, in VASP (72 atoms): 839 s on 32 vCPUs (Intel Xeon).", "HSE06 force constants in VASP, 3 runs (72 atoms): 3,347 to 3,827 s each on 32 vCPUs (AMD EPYC).", "PBEsol relaxation in VASP (72 atoms): 523 s on 16 vCPUs (AMD EPYC).", "PBEsol force constants in VASP (72 atoms): 1,899 s on 16 vCPUs (AMD EPYC)."]}